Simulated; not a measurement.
{"formula": "Pd2AgAu", "space_group": "P4/mmm", "property": "orbital make-up of the electronic states", "method": {"name": "r²SCAN, with Löwdin's projections of the states", "program": "our DFT code", "known_error": "In our tests on 61 crystals, our DFT code and VASP agreed within 0.05 eV on a centre and 1 point on a share nine times in ten, but another choice of orbitals often changes a share by 10 to 60% of itself, and typically moves a centre by 0.1 eV, or by 0.3 for an early metal's d and 0.7 for a metal's p."}, "notes": ["Our DFT code projects the states on free atoms' orbitals, made orthogonal by Löwdin's method, and our own script averages over energy, so counts and shares are approximate.", "A shell's centre is the mean energy of the middle 80% of its filled states, over all its element's atoms, and its marks are the means around their 10% and 90% points. Its count includes its share of the bonds, so a formally empty shell has one too.", "Energies are from the Fermi level, and states are counted down to −12 eV. A shell may have gaps between its marks, so its centre is a mean and needn't be a level. Weight in a distant band can pull a mark far out, and the centre too.", "Densities of states are of both spins, and are converged to about 5%, except beside narrow peaks and in dips. Those at the Fermi level are averaged over about 0.1 eV, so beside a steep edge they take in its tail.", "The rest of the states lies in shells that aren't named, such as most elements' outer s, or in no orbital, as between the atoms. Most metals' empty p shells aren't projected on, so their neighbours' counts and shares take in part of that weight.", "These states are calculated without spin–orbit coupling, which would split Au 5d."], "structure": {"cell": {"a": 4.023, "c": 3.975}, "sites": [["Pd", "2e", 0, 0.5, 0.5], ["Ag", "1a", 0, 0, 0], ["Au", "1c", 0.5, 0.5, 0]], "relaxed_in": "r²SCAN", "starting_structure": "a calculated one from the Alexandria database"}, "values": {"filled_shells": {"Pd 4d": {"electrons_per_atom": 9.4, "centre_eV": -1.98, "lower_mark_eV": -4.6, "upper_mark_eV": -0.5}, "Ag 4d": {"electrons_per_atom": 9.8, "centre_eV": -4.19, "lower_mark_eV": -5.5, "upper_mark_eV": -2.0}, "Au 5d": {"electrons_per_atom": 9.7, "centre_eV": -3.92, "lower_mark_eV": -5.4, "upper_mark_eV": -1.4}}, "states_at_the_fermi_level_per_eV_per_atom": 0.48, "mean_states_per_eV_per_atom_in_ranges_from_the_fermi_level": {"−1.5 to 0 eV": 1.73, "−0.3 to 0 eV": 0.9, "0 to 0.3 eV": 0.37, "0 to 1.5 eV": 0.28}, "shares_at_the_fermi_level_percent": {"Pd 4d": 65, "Au 5d": 9, "Ag 4d": 4, "the rest": 22}, "states_at_the_fermi_level_per_eV_per_atom_of_its_element": {"Pd 4d": 0.63, "Ag 4d": 0.068, "Au 5d": 0.17}}, "ground_state": {"method": "r²SCAN", "program": "our DFT code", "energy_above_hull_meV_per_atom": 8, "magnetic_order": "none"}, "notes_on_the_results": {"notes": ["Within 1.5 eV of the Fermi level the density of states, per eV and atom and averaged over about 0.1 eV, is highest (2.29) at −1.40 eV. Within 1.5 eV of the Fermi level it is lowest (0.19) at the upper end of that range.", "The remaining notes are on the crystal's structure and ground state.", "The crystal lies 8 meV per atom above another structure of this formula, one built by analogy with a form of LiPd₂Au, in space group Imma."]}, "run_times": {"this_property": ["Our DFT code, r²SCAN single point with density of states (4 atoms, 9×9×9 k-mesh, 4,352-point k-mesh for the density of states): 23 s on 4 vCPUs (Intel Xeon)."]}}